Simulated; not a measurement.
{"formula": "FrIn5S8", "space_group": "C2/m", "property": "spin–orbit splittings at the band edges", "method": {"name": "r²SCAN with spin–orbit coupling", "program": "dft", "known_error": "In our tests on 11 semiconductors with no atom heavier than tellurium, r²SCAN's split-off energies were typically 5% under the measured ones (in Carrier and Wei, arXiv:cond-mat/0403409), while its gaps are usually too narrow, and its spin splittings have had only one test against measurement (Sakano et al., arXiv:1205.3005)."}, "notes": ["The bands, and so the gap, were made self-consistent with spin–orbit coupling, with no atom moved.", "The crystal has an inversion, which with time reversal keeps every level twofold, so no band's spins are split.", "Coordinates of k are in the reciprocal axes of the conventional cell.", "The remaining notes are on the crystal's structure and ground state.", "Nearly all the compounds of Fr from which the hull is built are copies of like elements' compounds, so a missing competing phase is likelier than usual.", "The gap in r²SCAN is typically 20 to 30% too narrow, by our tests."], "structure": {"cell": {"a": 19.224, "b": 3.896, "c": 9.419, "beta": 102.38}, "sites": [["Fr", "2a", 0, 0, 0], ["In", "2d", 0, 0.5, 0.5], ["In", "4i", 0.1519, 0, 0.4383], ["In", "4i", 0.2094, 0, 0.8403], ["S", "4i", 0.0814, 0, 0.6393], ["S", "4i", 0.2642, 0, 0.347], ["S", "4i", 0.3325, 0, 0.0168], ["S", "4i", 0.42, 0, 0.6901]], "relaxed_in": "r²SCAN", "starting_structure": "a guess, made by putting other elements into another crystal's structure, with its cell estimated from like compounds, by learned potentials and a fit to DFT's volumes"}, "values": {"r²SCAN_gap_without_the_coupling_eV": 1.86, "r²SCAN_gap_with_the_coupling_eV": 1.85, "valence_top_at": "near k = (0.99, 0.27, 0)", "conduction_bottom_at": "Γ", "valence_spin_splitting_meV": 0, "valence_spin_splitting_coefficient_α_eV_Å": 0, "conduction_spin_splitting_meV": 0, "conduction_spin_splitting_coefficient_α_eV_Å": 0}, "ground_state": {"method": "r²SCAN", "program": "dft", "energy_above_hull_meV_per_atom": 0, "magnetic_order": "none"}, "notes_on_the_results": {"notes": ["Without the coupling, neither edge is a threefold level that lies clear of the other bands, so no split-off energy is given."]}, "run_times": {"this_property": ["r²SCAN+SOC single point with band energies (14 atoms, 24 k-points, with a search for the band edges over many further k-points): 14 min on 16 vCPUs (Intel Xeon)."]}}